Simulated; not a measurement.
{"formula": "NaRe2O2Cl6", "space_group": "Immm", "property": "optical response and colour of a metal", "method": {"name": "r²SCAN+rVV10", "program": "dft", "known_error": "In our tests on 21 metals, its reflectance near 633 nm missed the measured one by 4 percentage points in the median, but by 19 to 28 in copper, TiN and AuAl₂, and in an earlier test by 38 in VN."}, "notes": ["The spectrum is that of independent particles, without local fields or spin–orbit coupling. The free electrons' damping isn't calculated, but taken as 0.1 eV. The transitions between bands are smeared by 0.1 eV, and their lifetimes, which would smooth peaks and dips, are left out.", "The lowest plasmon is taken as the first energy at which ε₁ rises through zero with an ε₂ under 2, or under 5 if that zero is sharp. The strongest peak of energy loss can lie far higher."], "caution": "Some of these results are doubtful; see the notes after them.", "structure": {"cell": {"a": 3.709, "b": 9.716, "c": 12.05}, "sites": [["Na", "2a", 0, 0, 0], ["Re", "4h", 0, 0.1437, 0.5], ["O", "4g", 0, 0.3565, 0], ["Cl", "4i", 0, 0, 0.3407], ["Cl", "8l", 0, 0.3258, 0.3687]], "relaxed_in": "r²SCAN+rVV10", "starting_structure": "a calculated one from the Open Quantum Materials Database"}, "values": {"unscreened_plasma_energy_of_free_electrons_eV": 3.45, "least_unscreened_plasma_energy_over_polarisations_eV": 0.1, "polarisation_of_plasmon_and_onset": "along a", "lowest_plasmon_eV": 2.38, "interband_onset_eV": 2.48, "width_of_clear_window_above_plasmon_eV": 0.1, "reflectance_percent": {"450 nm": 31, "550 nm": 39, "633 nm": 44, "650 nm": 44}, "permittivity_at_633_nm": {"ε1": 3.5, "ε2": 0.33}, "dip_in_reflectance": {"wavelength_nm": 510, "reflectance_percent": 22}, "interband_ε2": {"0.5 eV": 0.1, "0.75 eV": 1.6, "1 eV": 1.9, "1.25 eV": 0.11, "1.5 eV": 0.07, "2 eV": 0.2, "3 eV": 4.2, "5 eV": 3.4}, "colour_CIELAB": {"L*": 67, "a*": 10, "b*": 9, "C*": 14}, "sunlight_absorbed_by_an_opaque_piece_percent": 60, "daylight_through_a_10_nm_film_percent": 77, "width_of_hyperbolic_range_eV": 2.02, "absorption_of_a_small_sphere_in_water_um2_per_um3": {"400 to 700 nm": 25, "700 to 1350 nm": 1.7}, "mean_interband_ε2_from_800_to_2500_nm": 1.0}, "ground_state": {"method": "r²SCAN+rVV10", "program": "dft", "energy_above_hull_meV_per_atom": 3, "magnetic_order": "none"}, "notes_on_the_results": {"notes": ["A reflectance is a flat surface's at normal incidence, and the colour is that of its mirror reflection in daylight. They and ε are means over polarisations. The film is free-standing, and the sunlight is AM1.5G. The sphere is far smaller than the wavelength, and a value for a range is a mean over photon energy. The dip is the lowest clear local minimum from 390 to 750 nm, and its place is only rough.", "The crystal is so anisotropic that the film is calculated from the whole tensor of ε, and not from its mean. The film's value is the daylight that passes through flat grains which are much wider than the wavelength, averaged over all their orientations, for unpolarised light that falls face on. A single crystal 10 nm thick would pass 57 to 89%, depending on its orientation. A film whose grains are far smaller than its thickness would pass 77%, by Bruggeman's effective medium. We haven't tested either model of the grains against a measured film, and grains of a size between them can give a value outside both.", "The free electrons' plasma energy is 3.45 eV (6.0 along a, 0.1 along b and 0.1 along c). The plasmon is given for light polarised along a, where the crystal conducts best. With the transitions between bands, the lowest plasmon lies at 2.38 eV, where that polarisation's ε₁ rises through zero and ε₂, with the free electrons' part, is 0.69. By axis, the lowest plasmons are: 2.38 eV along a, 3.29 eV along b and none under 8 eV along c.", "Up to 8 eV, the mean ε₂ of the transitions between bands has 5 peaks, of which the lowest in energy and the most prominent are 4.4 at 0.9 eV, 10 at 2.7 eV, 3.3 at 5.1 eV and 4.5 at 6.2 eV. For light polarised along a, the ε₂ of the transitions between bands first reaches 1 at 2.48 eV. It stays under 1 from the plasmon up to 2.48 eV, which is a clear window of 0.10 eV, less than the transitions are smeared by.", "At 633 nm, by axis, ε is −4.2 + 0.58i along a, 9.0 + 0.20i along b and 5.6 + 0.21i along c. Depending on the polarisation, it reflects 90% along a, 25% along b and 17% along c, a contrast of 73 points.", "Between 0.5 and 5 eV, a small sphere of it in water absorbs with its most prominent peak at 2.02 eV, where its cross-section for each volume is 123 μm² per μm³ and ε is −3.6 + 0.59i for the polarisation that absorbs most. The sphere's plasmon needs ε₁ near −3.5 and a small ε₂.", "From 0.3 eV, the lowest energy that is looked at, to 2.32 eV the crystal is hyperbolic: ε₁ is negative for one polarisation and positive for another, and in both larger in size than ε₂. The loss matters least at 1.48 eV, where ε is −12 + 1.1i along a, 6.7 + 0.10i along b and 5.1 + 0.07i along c. Its upper end is set by the negative ε₁, and just beyond it ε is −0.59 + 0.61i along a.", "Local fields would change ε most for light polarised perpendicular to its layers. Its free electrons move almost only along one direction. Such a metal often opens a gap by a Peierls distortion, which needs a larger cell or less symmetry than the relaxation allows."]}, "run_times": {"this_property": ["r²SCAN+rVV10 single point with independent-particle optics (11 atoms, 288 k-points, 144-point k-mesh for the optics, 122 bands, k·p interpolation between the k-points): 77 s on 4 vCPUs (Intel Xeon)."]}}